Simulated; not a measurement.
{"series": "Wet etching by H₂O₂, keeping its O–O bond, with 3 further water molecules: MF₂(H₂O)–NHM(OH)₂(H₂O)", "what_changes": "the element M", "about": "These values are gathered from the members' own records, and the series may have further members that aren't given here. A pair of members is compared in the methods that have both. The methods disagree on it if two put it in opposite orders, each by more than any stated margin, and it's otherwise too close to tell if one is within that margin. Signs are counted likewise. A percentage is null where the mean size is within the margin. Agreement between methods doesn't show that they're right.", "quantities": [{"quantity": "the free-energy barrier at 25 °C, in kJ/mol, as the largest rise from the separate reactants, their complex or an intermediate", "methods_and_checks": ["Each cluster is a free molecule, whose name gives the bond that breaks after a dash, or as atoms 1 and 2 of its SMILES, and one step's rate isn't a film's etch rate. The functionals' values are def2-TZVPD single points by PySCF 2.15.1, in SMD water unless another continuum is named, on B3LYP-D4's structures, which a learned potential proposed, and with B3LYP-D4's vibrations. Any CCSD(T) is Psi4 1.11's DLPNO, with MP2's correction to the basis limit and ωB97M-V's solvation. The separate reactants are the cluster alone, and the etchant with its waters, each at 1 mol/L but for water, which is pure. Every method's barrier is along the path whose top is the lowest found by ωB97M-V, though it may start from a minimum beside that path, and every method's highest free energy is on that same path, which needn't be the lowest by the other methods. These calculations missed their check against measurements. ωB97M-V's barriers are 13 kJ/mol (17%) off on average for molecules in water, and order 49 of 53 clearly different pairs rightly, but its differences are about as far off as the measured ones are large. Against films' etch rates it's 27 kJ/mol (30%) off for Si, Ge and their compounds, and 44 (54%) too low for metals' oxides. It orders only 24 of 35 clear pairs of films rightly, and wrongly makes nitride faster than silica in dilute HF, and Ge slower than Si in H₂O₂.", "A metal starts with at most four neighbours here, fewer than it has in many solids, and so may react far more easily than its film. Its levels include its uptake of water, which is taken to be fast, so they aren't like for like with a nonmetal's. It can take up only the case's own few waters, which it shares with any second metal, so it may still have too few."], "members": [{"member": "AlF₂(H₂O)–NHAl(OH)₂(H₂O)", "note": "Binding first. The cluster's form has NH₂(Al)(Al) and OH(Al) in place of the named form's NH(Al)(Al) and OH₂(Al), since none was found that is clearly lower by ωB97M-V.", "ωB97M-V": 64.0, "PBE0-D3(BJ)": 60.1, "r²SCAN-D4": 58.8, "LC-ωPBE-D3(BJ)": 64.6, "ωB97M-V in C-PCM": 62.6}, {"member": "GaF₂(H₂O)–NHGa(OH)₂(H₂O)", "note": "Binding first. The cluster's form has NH₂(Ga)(Ga) and OH(Ga) in place of the named form's NH(Ga)(Ga) and OH₂(Ga), since none was found that is clearly lower by ωB97M-V.", "ωB97M-V": 72.6, "PBE0-D3(BJ)": 75.0, "LC-ωPBE-D3(BJ)": 81.2, "ωB97M-V in C-PCM": 73.5}, {"member": "InF₂(H₂O)–NHIn(OH)₂(H₂O)", "note": "Binding first. The cluster's form has NH₂(In)(In) and OH(In) in place of the named form's NH(In)(In) and OH₂(In), since none was found that is clearly lower by ωB97M-V.", "ωB97M-V": 71.2, "PBE0-D3(BJ)": 65.1, "r²SCAN-D4": 64.0, "LC-ωPBE-D3(BJ)": 72.2, "ωB97M-V in C-PCM": 71.3}, {"member": "ScF₂(H₂O)–NHSc(OH)₂(H₂O)", "note": "Binding first. The cluster's form has NH₂(Sc)(Sc) and OH(Sc) in place of the named form's NH(Sc)(Sc) and OH₂(Sc), since none was found that is clearly lower by ωB97M-V.", "ωB97M-V": 49.3, "PBE0-D3(BJ)": 37.0, "r²SCAN-D4": 33.7, "LC-ωPBE-D3(BJ)": 43.9, "ωB97M-V in C-PCM": 52.3}]}, {"quantity": "the path's highest free energy above the separate reactants at 25 °C, in kJ/mol", "methods_and_checks": ["Each cluster is a free molecule, whose name gives the bond that breaks after a dash, or as atoms 1 and 2 of its SMILES, and one step's rate isn't a film's etch rate. The functionals' values are def2-TZVPD single points by PySCF 2.15.1, in SMD water unless another continuum is named, on B3LYP-D4's structures, which a learned potential proposed, and with B3LYP-D4's vibrations. Any CCSD(T) is Psi4 1.11's DLPNO, with MP2's correction to the basis limit and ωB97M-V's solvation. The separate reactants are the cluster alone, and the etchant with its waters, each at 1 mol/L but for water, which is pure. Every method's barrier is along the path whose top is the lowest found by ωB97M-V, though it may start from a minimum beside that path, and every method's highest free energy is on that same path, which needn't be the lowest by the other methods. These calculations missed their check against measurements. ωB97M-V's barriers are 13 kJ/mol (17%) off on average for molecules in water, and order 49 of 53 clearly different pairs rightly, but its differences are about as far off as the measured ones are large. Against films' etch rates it's 27 kJ/mol (30%) off for Si, Ge and their compounds, and 44 (54%) too low for metals' oxides. It orders only 24 of 35 clear pairs of films rightly, and wrongly makes nitride faster than silica in dilute HF, and Ge slower than Si in H₂O₂.", "A metal starts with at most four neighbours here, fewer than it has in many solids, and so may react far more easily than its film. Its levels include its uptake of water, which is taken to be fast, so they aren't like for like with a nonmetal's. It can take up only the case's own few waters, which it shares with any second metal, so it may still have too few."], "members": [{"member": "AlF₂(H₂O)–NHAl(OH)₂(H₂O)", "ωB97M-V": 43.1, "PBE0-D3(BJ)": 46.9, "r²SCAN-D4": 29.0, "LC-ωPBE-D3(BJ)": 48.8, "ωB97M-V in C-PCM": 37.3}, {"member": "GaF₂(H₂O)–NHGa(OH)₂(H₂O)", "ωB97M-V": 63.7, "LC-ωPBE-D3(BJ)": 81.2, "ωB97M-V in C-PCM": 58.5}, {"member": "InF₂(H₂O)–NHIn(OH)₂(H₂O)", "ωB97M-V": 18.9, "PBE0-D3(BJ)": 26.8, "r²SCAN-D4": -3.3, "LC-ωPBE-D3(BJ)": 30.9, "ωB97M-V in C-PCM": -1.6}, {"member": "ScF₂(H₂O)–NHSc(OH)₂(H₂O)", "ωB97M-V": -45.8, "PBE0-D3(BJ)": -32.9, "r²SCAN-D4": -56.9, "LC-ωPBE-D3(BJ)": -35.5, "ωB97M-V in C-PCM": -67.1}]}, {"quantity": "the free energy of the whole reaction with the neutral reagent, between separate molecules with no explicit water at 25 °C, in kJ/mol", "methods_and_checks": ["Each cluster is a free molecule, whose name gives the bond that breaks after a dash, or as atoms 1 and 2 of its SMILES, and one step's rate isn't a film's etch rate. The functionals' values are def2-TZVPD single points by PySCF 2.15.1, in SMD water unless another continuum is named, on B3LYP-D4's structures, which a learned potential proposed, and with B3LYP-D4's vibrations. Any CCSD(T) is Psi4 1.11's DLPNO, with MP2's correction to the basis limit and ωB97M-V's solvation. The separate reactants are the cluster alone, and the etchant with its waters, each at 1 mol/L but for water, which is pure.", "Against eight measured equilibria, ωB97M-V's net reactions are 28 kJ/mol (109%) too favourable for the four in which HF replaces a borate's OH, and 6 (47%) off on average for the rest."], "members": [{"member": "AlF₂(H₂O)–NHAl(OH)₂(H₂O)", "note": "The form of [OH][Al]([OH])(<-[OH2])[NH][Al](<-[OH2])([F])[F] that is used has NH₂(Al)(Al) and OH(Al) in place of the named form's NH(Al)(Al) and OH₂(Al), since none was found that is clearly lower by ωB97M-V. The form of [NH2][Al]([OH])([OH])<-[OH2] that is used has NH₃(Al) and OH(Al) in place of the named form's NH₂(Al) and OH₂(Al), since none was found that is clearly lower by ωB97M-V.", "ωB97M-V": -11.8, "PBE0-D3(BJ)": -2.8, "r²SCAN-D4": -10.2, "LC-ωPBE-D3(BJ)": -4.9, "CCSD(T)": -16.3, "ωB97M-V in C-PCM": -4.2}, {"member": "GaF₂(H₂O)–NHGa(OH)₂(H₂O)", "note": "The form of [OH][Ga]([OH])(<-[OH2])[NH][Ga](<-[OH2])([F])[F] that is used has NH₂(Ga)(Ga) and OH(Ga) in place of the named form's NH(Ga)(Ga) and OH₂(Ga), since none was found that is clearly lower by ωB97M-V. The form of [NH2][Ga]([OH])([OH])<-[OH2] that is used has NH₃(Ga) and OH(Ga) in place of the named form's NH₂(Ga) and OH₂(Ga), since none was found that is clearly lower by ωB97M-V.", "ωB97M-V": 13.2, "PBE0-D3(BJ)": 20.4, "r²SCAN-D4": 12.7, "LC-ωPBE-D3(BJ)": 18.4, "CCSD(T)": 10.0, "ωB97M-V in C-PCM": 19.4}, {"member": "InF₂(H₂O)–NHIn(OH)₂(H₂O)", "note": "The form of [OH][In]([OH])(<-[OH2])[NH][In](<-[OH2])([F])[F] that is used has NH₂(In)(In) and OH(In) in place of the named form's NH(In)(In) and OH₂(In), since none was found that is clearly lower by ωB97M-V. The form of [NH2][In]([OH])([OH])<-[OH2] that is used has NH₃(In) and OH(In) in place of the named form's NH₂(In) and OH₂(In), since none was found that is clearly lower by ωB97M-V.", "ωB97M-V": 24.3, "PBE0-D3(BJ)": 30.9, "r²SCAN-D4": 21.7, "LC-ωPBE-D3(BJ)": 28.4, "CCSD(T)": 23.0, "ωB97M-V in C-PCM": 30.2}, {"member": "ScF₂(H₂O)–NHSc(OH)₂(H₂O)", "note": "The form of [OH][Sc]([OH])(<-[OH2])[NH][Sc](<-[OH2])([F])[F] that is used has NH₂(Sc)(Sc) and OH(Sc) in place of the named form's NH(Sc)(Sc) and OH₂(Sc), since none was found that is clearly lower by ωB97M-V. The form of [NH2][Sc]([OH])([OH])<-[OH2] that is used has NH₃(Sc) and OH(Sc) in place of the named form's NH₂(Sc) and OH₂(Sc), since none was found that is clearly lower by ωB97M-V.", "ωB97M-V": -63.2, "PBE0-D3(BJ)": -55.2, "r²SCAN-D4": -68.9, "LC-ωPBE-D3(BJ)": -57.2, "CCSD(T)": -64.5, "ωB97M-V in C-PCM": -62.2}], "agreement": {"margin": 4.0, "all methods": {"on_each_member's_sign": {"agree": 3, "disagree": 0, "too_close_to_tell": 1}, "on_each_pair's_order": {"agree": 6, "disagree": 0}}, "PBE0-D3(BJ) against ωB97M-V": {"on_each_member's_sign": {"agree": 3, "disagree": 0, "too_close_to_tell": 1}, "on_each_pair's_order": {"agree": 6, "disagree": 0}, "mean_difference": 7.7, "mean_absolute_difference_as_percent_of_the_mean_size": 27.4, "mean_absolute_difference_in_changes_between_members_as_percent_of_their_mean_size": 2.8}, "r²SCAN-D4 against ωB97M-V": {"on_each_member's_sign": {"agree": 4, "disagree": 0}, "on_each_pair's_order": {"agree": 6, "disagree": 0}, "mean_difference": -1.8, "mean_absolute_difference_as_percent_of_the_mean_size": 9.2, "mean_absolute_difference_in_changes_between_members_as_percent_of_their_mean_size": 8.3}, "LC-ωPBE-D3(BJ) against ωB97M-V": {"on_each_member's_sign": {"agree": 4, "disagree": 0}, "on_each_pair's_order": {"agree": 6, "disagree": 0}, "mean_difference": 5.55, "mean_absolute_difference_as_percent_of_the_mean_size": 19.7, "mean_absolute_difference_in_changes_between_members_as_percent_of_their_mean_size": 3.2}, "CCSD(T) against ωB97M-V": {"on_each_member's_sign": {"agree": 4, "disagree": 0}, "on_each_pair's_order": {"agree": 6, "disagree": 0}, "mean_difference": -2.57, "mean_absolute_difference_as_percent_of_the_mean_size": 9.2, "mean_absolute_difference_in_changes_between_members_as_percent_of_their_mean_size": 4.0}, "ωB97M-V in C-PCM against ωB97M-V": {"on_each_member's_sign": {"agree": 4, "disagree": 0}, "on_each_pair's_order": {"agree": 6, "disagree": 0}, "mean_difference": 5.17, "mean_absolute_difference_as_percent_of_the_mean_size": 18.4, "mean_absolute_difference_in_changes_between_members_as_percent_of_their_mean_size": 7.0}}}]}